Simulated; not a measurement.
{"formula": "La2WO6", "space_group": "P2/c", "property": "orbital make-up of the electronic states", "method": {"name": "r²SCAN, with Löwdin's projections of the states", "program": "our DFT code", "known_error": "In our tests on 61 crystals, our DFT code and VASP agreed within 0.05 eV on a centre and 1 point on a share nine times in ten, but another choice of orbitals often changes a share by 10 to 60% of itself, and typically moves a centre by 0.1 eV, or by 0.3 for an early metal's d and 0.7 for a metal's p."}, "notes": ["Our DFT code projects the states on free atoms' orbitals, made orthogonal by Löwdin's method, and our own script averages over energy, so counts and shares are approximate.", "A shell's centre is the mean energy of the middle 80% of its filled states, over all its element's atoms, and its marks are the means around their 10% and 90% points. Its count includes its share of the bonds, so a formally empty shell has one too.", "What a shell has below the lowest energy that is counted, as in the 2s bands of N, O and F, is left out, so its count can be short.", "Energies are from the valence-band top, and states are counted down to −12 eV. A shell may have gaps between its marks, so its centre is a mean and needn't be a level. Weight in a distant band can pull a mark far out, and the centre too.", "The shares of the highest filled and the lowest empty state are means over any states that are degenerate with them. Those within 0.3 eV can differ, since a flatter band nearby can outweigh that state.", "The rest of the states lies in shells that aren't named, such as most elements' outer s, or in no orbital, as between the atoms. Most metals' empty p shells aren't projected on, so their neighbours' counts and shares take in part of that weight.", "The d shell of La is wide enough to take in part of the neighbours' states, so its weight in the filled states can be too high.", "The f shell of La is empty in the free atom, so its count is mixed in from other states, and its weight in the filled states depends much on the projection.", "r²SCAN puts the empty f levels of La too low, so their share of the lowest empty states can be too high.", "These states are calculated without spin–orbit coupling, which would split W 5d.", "The remaining notes are on the crystal's structure and ground state.", "In a wide-gap oxide of Ti, V, Nb, Ta, Mo or W, the gap in r²SCAN is typically 0 to 15% below the measured edge of absorption, by our tests."], "structure": {"cell": {"a": 7.903, "b": 5.603, "c": 11.913, "beta": 102.71}, "sites": [["La", "2e", 0, 0.184, 0.25], ["La", "2f", 0.5, 0.2341, 0.25], ["La", "4g", 0.3037, 0.2946, 0.9248], ["W", "4g", 0.2219, 0.2531, 0.6125], ["O", "4g", -0.0019, 0.1392, 0.8912], ["O", "4g", 0.1441, 0.3511, 0.4614], ["O", "4g", 0.2068, 0.5008, 0.2227], ["O", "4g", 0.2764, 0.0419, 0.7631], ["O", "4g", 0.3613, -0.0094, 0.072], ["O", "4g", 0.4322, 0.468, 0.6035]], "relaxed_in": "r²SCAN", "starting_structure": "a calculated one from the Materials Project"}, "values": {"filled_shells": {"La 5d": {"electrons_per_atom": 1.1, "centre_eV": -2.51, "lower_mark_eV": -4.3, "upper_mark_eV": -0.8}, "La 4f": {"electrons_per_atom": 0.2, "centre_eV": -1.39, "lower_mark_eV": -3.7, "upper_mark_eV": -0.3}, "W 5d": {"electrons_per_atom": 3.0, "centre_eV": -3.99, "lower_mark_eV": -4.5, "upper_mark_eV": -3.0}, "O 2p": {"electrons_per_atom": 4.8, "centre_eV": -1.95, "lower_mark_eV": -4.2, "upper_mark_eV": -0.4}}, "shares_within_0.3_eV_of_the_valence_band_top_percent": {"O 2p": 92, "La 5d": 2, "La 4f": 2, "the rest": 3}, "shares_within_0.3_eV_of_the_conduction_band_bottom_percent": {"W 5d": 58, "O 2p": 22, "La 5d": 11, "La 4f": 4, "the rest": 4}, "shares_of_the_highest_filled_state_percent": {"O 2p": 93, "La 5d": 3, "La 4f": 1, "the rest": 3}, "shares_of_the_lowest_empty_state_percent": {"W 5d": 57, "O 2p": 19, "La 5d": 17, "La 4f": 3, "the rest": 4}}, "ground_state": {"method": "r²SCAN", "program": "our DFT code", "energy_above_hull_meV_per_atom": 19, "magnetic_order": "none"}, "notes_on_the_results": {"notes": ["The remaining notes are on the crystal's structure and ground state.", "The crystal lies 19 meV per atom above another structure of this formula, one from the Materials Project in space group P2_12_12_1."]}, "run_times": {"this_property": ["Our DFT code, r²SCAN single point with density of states (36 atoms, 60 k-points, 400-point k-mesh for the density of states): 1.9 min on 16 vCPUs (AMD EPYC)."]}}